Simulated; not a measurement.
{"formula": "Ca2CrO3(PO4)", "space_group": "Cm", "property": "band gap and magnetic moments under pressure", "method": {"name": "r²SCAN+U (U = 1 eV on Cr), from cells of slightly less and more volume with the shape and atoms relaxed, at 0 K", "program": "dft", "known_error": "In our tests of r²SCAN on nine mostly stiff crystals without moments, the gap's dE/d ln V was on average 1.0 eV from the measured one and its dE/dP 7 meV per GPa, though a soft crystal's error per GPa can be many times that, and those tests say nothing of a magnet's slopes."}, "notes": ["The remaining notes are on the crystal's structure and ground state.", "r²SCAN+U can choose the wrong magnetic order, or give one to a crystal that really has none."], "caution": "Some of these results are doubtful; see the notes after them.", "structure": {"cell": {"a": 7.051, "b": 9.156, "c": 4.79, "beta": 101.15}, "sites": [["Ca", "4b", 0, 0.1958, 0], ["Cr", "2a", 0.2874, 0, 0.5829], ["P", "2a", 0.7276, 0, 0.4124], ["O", "2a", 0.1395, 0, 0.2708], ["O", "2a", 0.5249, 0, 0.5069], ["O", "2a", 0.8782, 0, 0.6884], ["O", "4b", 0.2375, 0.3616, 0.2355], ["O", "4b", 0.2663, 0.148, 0.7811]], "relaxed_in": "r²SCAN+U (U = 1 eV on Cr)", "starting_structure": "a calculated one from the Open Quantum Materials Database"}, "values": {"gap_slope_with_pressure_meV_per_GPa": -4.5, "gap_slope_with_log_volume_eV": 0.38, "least_direct_gap_slope_with_log_volume_eV": 0.18, "log_moment_slope_with_log_volume": 0.18, "hydrostatic_bulk_modulus_GPa": 84.7}, "ground_state": {"method": "r²SCAN+U", "program": "dft", "energy_above_hull_meV_per_atom": 98, "band_gap_eV": 0.61, "magnetic_order": "ferromagnetic", "kind_of_order_is_decided_in_this_method": false}, "notes_on_the_results": {"notes": ["With 2% less and more volume (steps of 0.02 in ln V), and the shape and atoms relaxed, in the same magnetic order, the pressure changes by +1.74 and −1.65 GPa, which is a bulk modulus of 84.7 GPa. Each 1% of volume changes a by 0.23%, b by 0.49% and c by 0.32%, and the angles too.", "The r²SCAN+U gap changes by −8 meV when squeezed and by +8 meV when stretched, so dE/d ln V is 0.38 eV and dE/dP is −4.5 meV per GPa.", "The least direct gap changes by −4 meV when squeezed and by +4 meV when stretched, so its dE/d ln V is 0.18 eV and its dE/dP is −2.1 meV per GPa.", "The integral of the spin density's size, which is 0.12 μB per atom, changes by −0.35% when squeezed and by +0.37% when stretched, so d ln m/d ln V is 0.18. The net moment doesn't change.", "A slope of under 1 eV in the volume is within the method's error, so even its sign is unsure.", "The remaining notes are on the crystal's structure and ground state.", "The magnetic order is undecided, since the lowest states are too close to rank with confidence.", "The gap depends on the order: in r²SCAN+U and on the same k-points, another state, with opposed spins and no net moment, has a gap that is 0.24 eV wider.", "In our tests on oxides of tetravalent or pentavalent Cr, so narrow a gap in r²SCAN with a U was typically a quarter of HSE06's. So it may be several times too narrow, though the only one that we could set against measurement was too wide."]}, "run_times": {"this_property": ["r²SCAN+U relaxation in a fixed cell, 7 runs (11 atoms, 288 k-points, spin-polarised): from 29 s (2 steps) to 50 s (6 steps) on 16 vCPUs (AMD EPYC), summing to 4.7 min.", "r²SCAN+U single point with band energies, 3 runs (11 atoms, 288 k-points, spin-polarised): from 20 s to 30 s (both of those: bands at 46 k-points) on 16 vCPUs (AMD EPYC), summing to 74 s.", "Together these used 94 vCPU-minutes."]}}